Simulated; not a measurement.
{"formula": "Na3Sb3O6(AsO4)2", "space_group": "P2_1/c", "property": "band gap", "method": {"name": "HSE06, without phonons or spin–orbit coupling, but for the values that name the coupling", "program": "dft", "known_error": "In our tests on 31 oxides and halides of Zn, Cd, Ga, In, Ge, Sn or Sb, HSE06's gap was nearly always narrower than the measured one, by 0.55 eV on average."}, "notes": ["HSE06's band edges were sought on its k-mesh, at points where the ground state's bands lie at or near their edges, and where its own levels pointed to a narrower gap. So a place that symmetry doesn't fix is usually taken from those bands, and is only rough.", "The change that spin–orbit coupling makes to the gap is from HSE06 made self-consistent with it.", "Coordinates of k are in the reciprocal axes of the conventional cell."], "values": {"band_gap_eV": 3.62, "gap_type": "indirect", "valence_top_at": "near k = (0.25, 0.33, 0)", "conduction_bottom_at": "Γ", "least_direct_gap_eV": 3.84, "least_direct_gap_at": "Γ", "band_gap_with_spin_orbit_eV": 3.62, "least_direct_gap_with_spin_orbit_eV": 3.84}, "structure": {"cell": {"a": 6.469, "b": 7.284, "c": 12.533, "beta": 107.37}, "sites": [["Na", "2a", 0, 0, 0], ["Na", "4e", 0.4613, 0.2117, 0.0671], ["Sb", "2c", 0, 0, 0.5], ["Sb", "4e", 0.0232, 0.2408, 0.253], ["As", "4e", 0.416, 0.7348, 0.161], ["O", "4e", 0.0335, 0.7028, 0.9053], ["O", "4e", 0.0661, 0.006, 0.8022], ["O", "4e", 0.1016, 0.1884, 0.4155], ["O", "4e", 0.2945, 0.7259, 0.762], ["O", "4e", 0.3171, 0.5322, 0.0938], ["O", "4e", 0.3301, 0.1893, 0.2557], ["O", "4e", 0.3895, 0.5968, 0.571]], "relaxed_in": "r²SCAN", "starting_structure": "a calculated one from the Materials Project"}, "ground_state": {"method": "r²SCAN", "program": "dft", "energy_above_hull_meV_per_atom": 0, "band_gap_eV": 2.58, "band_gap_with_spin_orbit_eV": 2.58, "magnetic_order": "none"}, "run_times": {"this_property": ["HSE06 single point with band energies (44 atoms, 24 k-points, bands at 5 k-points): 48 s on 32 vCPUs (Intel Xeon).", "HSE06 single point with band energies (44 atoms, 12 k-points, bands at 1 k-point): 21 s on 16 vCPUs (AMD EPYC).", "HSE06+SOC single point with band energies (44 atoms, 12 k-points, bands at 1 k-point): 6.3 min on 32 vCPUs (Intel Xeon).", "Together these used 3.9 vCPU-hours."]}}